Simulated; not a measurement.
{"material": "amorphous SiO₂/largely crystalline HfO₂ with an oxide layer of 75% C and 25% Ag", "family": "dipole layers between amorphous silica and largely crystalline hafnia", "design": {"dopant": "C", "codopant": "Ag", "share": 25}, "added_cations_1e14_per_cm2": {"Ag": 1.81, "C": 5.44}, "method": "Learned potentials made this structure. NEP89 quenched the two films, and PET-MAD relaxed them, and then, with every mass set to 25 u, melted the middle of the stack at 5000 K, held it at 3200 K for 4.5 ps, cooled it to 1400 K in 9 ps and then to 100 K, and relaxed it. r²SCAN at 500 eV (PAW, Γ point, dipole correction) then relaxed it for up to 12 steps, towards 0.12 eV/Å. Atoms tagged 0 stayed where the potentials put them, and those tagged 2 moved as one body. The undoped stacks' and crystalline oxides' values were calculated beforehand in the DFT code, with the same PAW files. A threshold shift is the vacuum step of a blank, which is the same stack with a layer of HfO₂, less this stack's. In trials with C alone, no chain of bonds joined the silica to the hafnia in 12 of 16 cells. The shift of such a cell is that of two separate faces with the oxide between them, and not of a bonded gate stack. About half of the carbon was free CO₂.", "check_against_measurements": "This method missed its check: for six elements, differences between mean shifts were 0.32 V off, where 0.25 was allowed and predicting no change gives 0.44. That supports a large change's direction, and not its size. The other quantities are unchecked. No measured shift was compared for Ag. No measured shift was compared for C.", "limits": "There is no silicon channel, gate metal or fixed charge, and the layer was put at the interface by hand. The potentials have no explicit long-range electrostatics. PET-MAD's energies favour large dipoles more than r²SCAN's do, so it probably exaggerates differences between layers. The slab's free faces can set its gap. The melt's height is fixed by an assumed volume for each oxide, which the added thickness mostly repeats.", "note": "This is one small glass. Its step scatters from glass to glass by 0.6 to 1.2 V, depending on the layer, so only the mean of many is a prediction. A state's shares are as the DFT code divides it among the atoms, and another division would give other shares.", "zero_of_the_shifts": "The blank only adds HfO₂ to HfO₂, which should shift nothing, yet its vacuum step lies 0.26 ± 0.05 V from that of the stack with no layer, for an unknown cause. So the zero of these shifts is unsure by about that much, and those from the blank were mostly more negative than the measured ones.", "threshold_shift_of_all_cells_V": {"mean": -0.97, "standard_error": 0.121, "cells": 117, "mean_from_the_stack_with_no_layer": -0.696}, "r2SCAN": {"vacuum_step_hafnia_less_silica_eV": -1.364, "slab_gap_eV": 2.669, "highest_filled_state_shares": {"O": 0.32, "Si": 0.02, "Hf": 0.0, "Ag": 0.65, "C": 0.01}, "lowest_empty_state_shares": {"O": 0.44, "Si": 0.05, "Hf": 0.0, "Ag": 0.48, "C": 0.04}, "threshold_shift_V": -0.024, "largest_force_left_eV_per_angstrom": 0.586, "dopants": {"Ag": {"effective_coordination_number": 3.69, "oxygen_bond_angstrom": 2.339, "share_of_its_oxygens_on_Si": 0.75, "share_of_its_oxygens_on_Hf": 0.0}, "C": {"effective_coordination_number": 2.27, "oxygen_bond_angstrom": 1.198, "share_of_its_oxygens_on_Si": 0.0, "share_of_its_oxygens_on_Hf": 0.29}}, "Si_O_Si_bridges": 48, "oxygens_on_one_Si": 1, "O_O_bonds": 0}, "structure_from_the_learned_potentials": {"cell_angstrom": [10.5, 10.5, 30.0], "elements": "O O O Si O O Si Si O O O O O O Si O O Si Si O O O Si O O Si Si Si Si O O O Si Si O O O O O O O O O Si O Si O O O O O O Si Si Si O Si O Si O Si O O Si O Si Si O O O O O O O Hf O O O Hf O O O Hf O O O O Hf Hf Hf O Hf Hf Hf O Hf Hf O Hf O Hf Hf O O O Hf Hf O O O O O Hf O O O Hf O O O Hf Hf O Hf O Hf Hf O O O O O O O O O Hf O O O O O O O O O Ag C O O O C O O C Ag O C O O O C C O O", "tags": "001010111011001110000110000011110101011110001100110011000111111100001100212122211211121222112121112111212212211112122212222121111112221122221212111111111111111111111", "positions_angstrom": [[1.993, 1.491, 8.896], [4.124, 2.274, 7.499], [10.476, 9.265, 12.343], [9.264, 4.665, 5.975], [8.54, 8.834, 10.116], [5.684, 2.677, 5.468], [4.878, 10.138, 9.509], [3.769, 4.097, 11.188], [8.282, 0.898, 10.359], [8.797, 4.752, 7.53], [5.385, 8.291, 12.027], [0.91, 5.748, 9.727], [2.145, 7.383, 7.96], [10.11, 0.345, 8.652], [6.492, 5.426, 10.561], [9.178, 8.79, 14.652], [3.451, 3.616, 9.691], [0.971, 0.713, 7.889], [4.201, 2.12, 5.894], [4.209, 0.537, 5.532], [8.827, 8.846, 5.985], [4.024, 2.758, 12.089], [8.643, 10.204, 9.302], [0.707, 1.694, 6.606], [6.186, 9.282, 5.964], [2.077, 8.446, 6.727], [9.853, 7.606, 6.295], [4.667, 9.713, 6.352], [4.822, 1.397, 11.688], [2.56, 8.539, 12.347], [7.687, 4.913, 11.552], [6.61, 4.614, 9.148], [0.854, 7.152, 8.924], [8.894, 3.864, 11.306], [7.365, 2.613, 7.599], [5.046, 5.07, 11.211], [4.688, 10.034, 7.941], [3.691, 9.292, 10.216], [0.709, 6.721, 12.202], [0.973, 8.29, 10.115], [4.124, 0.131, 12.438], [10.065, 7.369, 7.921], [2.804, 2.816, 5.321], [7.881, 3.848, 8.516], [4.726, 1.178, 10.068], [7.914, 1.243, 11.9], [1.689, 9.894, 7.332], [1.978, 3.761, 7.598], [10.375, 4.345, 11.682], [6.695, 6.966, 10.239], [3.549, 8.567, 6.051], [7.71, 10.076, 7.988], [4.015, 9.073, 11.817], [1.008, 5.401, 11.326], [2.926, 2.761, 8.466], [8.186, 3.61, 5.302], [1.425, 3.113, 6.212], [6.261, 9.629, 10.143], [8.954, 9.157, 13.137], [8.388, 0.171, 12.972], [6.97, 8.378, 11.009], [8.718, 2.59, 12.26], [6.35, 1.581, 12.123], [1.071, 8.225, 11.752], [9.304, 6.249, 5.558], [7.235, 2.443, 5.976], [7.643, 9.903, 6.378], [7.726, 0.898, 5.686], [8.866, 3.45, 9.734], [2.46, 4.842, 11.748], [0.268, 4.088, 5.642], [0.856, 7.983, 5.743], [8.324, 4.823, 24.645], [4.047, 2.467, 18.647], [1.78, 3.07, 24.269], [4.624, 5.339, 14.692], [8.322, 1.323, 24.641], [0.308, 10.071, 22.884], [9.694, 8.32, 23.171], [6.978, 1.521, 20.39], [4.266, 1.294, 20.996], [0.306, 3.072, 22.882], [0.257, 8.26, 19.507], [1.4, 9.863, 19.034], [7.097, 4.638, 19.885], [3.031, 10.078, 22.686], [4.196, 8.372, 21.095], [1.78, 10.071, 24.272], [1.78, 6.569, 24.265], [7.031, 6.57, 24.273], [1.591, 4.796, 20.829], [2.953, 3.234, 20.503], [4.446, 8.323, 23.168], [2.742, 10.041, 20.583], [3.074, 8.323, 24.638], [8.013, 10.052, 20.497], [8.11, 6.591, 20.565], [6.591, 9.944, 18.964], [7.027, 3.07, 24.27], [8.832, 1.265, 15.85], [8.358, 3.006, 20.589], [0.258, 4.937, 19.235], [0.632, 1.322, 24.698], [9.4, 9.996, 19.046], [3.075, 4.82, 24.636], [9.694, 1.321, 23.17], [2.565, 2.672, 17.228], [5.883, 8.324, 24.698], [5.556, 3.07, 22.88], [1.809, 4.036, 15.979], [9.431, 1.248, 21.022], [9.734, 3.007, 19.141], [5.336, 1.078, 19.287], [3.033, 6.572, 22.682], [1.665, 8.283, 20.958], [5.559, 6.572, 22.883], [4.442, 1.32, 23.17], [0.633, 4.824, 24.695], [5.135, 0.649, 16.658], [8.282, 10.071, 22.687], [7.03, 10.071, 24.27], [9.692, 4.821, 23.171], [8.325, 8.321, 24.643], [5.345, 8.264, 19.458], [0.634, 8.318, 24.696], [2.851, 6.514, 20.531], [0.234, 1.095, 19.18], [4.396, 3.306, 15.778], [2.73, 1.082, 15.168], [9.372, 4.848, 21.018], [6.924, 8.261, 20.801], [8.281, 6.571, 22.687], [0.309, 6.57, 22.876], [5.882, 4.821, 24.695], [1.921, 3.735, 18.719], [1.395, 6.645, 19.034], [4.445, 4.821, 23.166], [5.88, 1.32, 24.696], [3.028, 3.066, 22.683], [3.073, 1.322, 24.646], [4.154, 4.794, 21.0], [8.278, 3.074, 22.686], [9.408, 8.32, 21.047], [5.561, 10.072, 22.877], [7.876, 8.206, 12.379], [1.73, 1.433, 20.498], [9.801, 6.896, 14.863], [0.657, 4.692, 16.005], [5.166, 8.943, 15.956], [9.411, 6.633, 19.086], [0.205, 5.058, 14.902], [5.157, 10.041, 16.293], [1.359, 1.243, 13.313], [6.639, 6.54, 18.967], [6.467, 5.22, 18.834], [0.882, 0.516, 10.933], [4.109, 9.961, 19.075], [8.118, 1.643, 16.667], [5.928, 4.645, 17.938], [1.072, 1.506, 17.423], [0.075, 4.911, 17.123], [2.045, 1.15, 14.23], [4.509, 4.34, 15.238], [7.396, 2.018, 17.505], [4.03, 6.904, 18.999]]}, "structure_after_r2SCAN": {"cell_angstrom": [10.5, 10.5, 30.0], "elements": "O O O Si O O Si Si O O O O O O Si O O Si Si O O O Si O O Si Si Si Si O O O Si Si O O O O O O O O O Si O Si O O O O O O Si Si Si O Si O Si O Si O O Si O Si Si O O O O O O O Hf O O O Hf O O O Hf O O O O Hf Hf Hf O Hf Hf Hf O Hf Hf O Hf O Hf Hf O O O Hf Hf O O O O O Hf O O O Hf O O O Hf Hf O Hf O Hf Hf O O O O O O O O O Hf O O O O O O O O O Ag C O O O C O O C Ag O C O O O C C O O", "tags": "001010111011001110000110000011110101011110001100110011000111111100001100212122211211121222112121112111212212211112122212222121111112221122221212111111111111111111111", "positions_angstrom": [[1.993, 1.491, 8.896], [4.124, 2.274, 7.499], [10.452, 9.265, 12.347], [9.264, 4.665, 5.975], [8.531, 8.797, 10.102], [5.684, 2.677, 5.468], [4.873, 10.128, 9.505], [3.775, 4.088, 11.185], [8.337, 0.841, 10.416], [8.797, 4.752, 7.53], [5.358, 8.281, 12.021], [0.905, 5.74, 9.714], [2.145, 7.383, 7.96], [10.11, 0.345, 8.652], [6.503, 5.411, 10.579], [9.204, 8.676, 14.664], [3.469, 3.625, 9.682], [0.971, 0.713, 7.889], [4.201, 2.12, 5.894], [4.209, 0.537, 5.532], [8.827, 8.846, 5.985], [4.021, 2.74, 12.074], [8.652, 10.169, 9.297], [0.707, 1.694, 6.606], [6.186, 9.282, 5.964], [2.077, 8.446, 6.727], [9.853, 7.606, 6.295], [4.667, 9.713, 6.352], [4.811, 1.377, 11.67], [2.53, 8.524, 12.326], [7.726, 4.909, 11.543], [6.621, 4.611, 9.163], [0.854, 7.152, 8.924], [8.909, 3.837, 11.296], [7.365, 2.613, 7.599], [5.077, 5.025, 11.243], [4.688, 10.034, 7.941], [3.696, 9.26, 10.192], [0.664, 6.717, 12.168], [0.944, 8.292, 10.106], [4.101, 0.111, 12.394], [10.065, 7.369, 7.921], [2.804, 2.816, 5.321], [7.881, 3.848, 8.516], [4.73, 1.169, 10.054], [7.912, 1.204, 11.945], [1.689, 9.894, 7.332], [1.978, 3.761, 7.598], [10.405, 4.295, 11.656], [6.681, 6.952, 10.262], [3.549, 8.567, 6.051], [7.71, 10.076, 7.988], [3.983, 9.054, 11.795], [1.011, 5.396, 11.31], [2.926, 2.761, 8.466], [8.186, 3.61, 5.302], [1.425, 3.113, 6.212], [6.26, 9.633, 10.154], [8.961, 9.116, 13.175], [8.402, 0.158, 13.048], [6.942, 8.371, 11.019], [8.717, 2.568, 12.27], [6.345, 1.536, 12.127], [1.04, 8.228, 11.733], [9.304, 6.249, 5.558], [7.235, 2.443, 5.976], [7.643, 9.903, 6.378], [7.726, 0.898, 5.686], [8.859, 3.4, 9.731], [2.474, 4.861, 11.725], [0.268, 4.088, 5.642], [0.856, 7.983, 5.743], [9.133, 4.411, 24.392], [4.802, 2.039, 18.347], [2.589, 2.658, 24.016], [5.863, 5.104, 14.735], [9.131, 0.912, 24.387], [1.118, 9.659, 22.63], [10.504, 7.908, 22.917], [7.788, 1.136, 20.11], [5.074, 0.895, 20.737], [1.116, 2.66, 22.628], [1.065, 7.861, 19.25], [2.204, 9.467, 18.785], [7.912, 4.223, 19.643], [3.84, 9.666, 22.432], [5.016, 7.966, 20.83], [2.59, 9.659, 24.018], [2.59, 6.158, 24.012], [7.84, 6.159, 24.02], [2.393, 4.378, 20.592], [3.754, 2.831, 20.233], [5.256, 7.911, 22.914], [3.553, 9.645, 20.322], [3.884, 7.911, 24.384], [8.817, 9.656, 20.23], [8.903, 6.188, 20.317], [7.389, 9.559, 18.719], [7.837, 2.658, 24.016], [9.471, 1.277, 15.81], [9.169, 2.593, 20.344], [1.041, 4.536, 18.999], [1.441, 0.91, 24.444], [10.202, 9.612, 18.787], [3.884, 4.408, 24.382], [10.504, 0.909, 22.916], [3.35, 2.39, 16.92], [6.693, 7.913, 24.444], [6.366, 2.658, 22.626], [2.57, 3.853, 15.753], [10.244, 0.844, 20.768], [10.51, 2.593, 18.866], [6.129, 0.69, 19.012], [3.842, 6.161, 22.428], [2.473, 7.887, 20.698], [6.368, 6.161, 22.63], [5.251, 0.908, 22.916], [1.443, 4.412, 24.442], [5.457, -0.026, 16.105], [9.092, 9.659, 22.433], [7.839, 9.659, 24.016], [10.502, 4.41, 22.917], [9.134, 7.909, 24.39], [6.145, 7.862, 19.169], [1.443, 7.906, 24.443], [3.657, 6.105, 20.275], [1.049, 0.7, 18.892], [5.247, 3.033, 15.588], [3.141, 1.319, 14.721], [10.177, 4.436, 20.77], [7.729, 7.861, 20.521], [9.09, 6.159, 22.434], [1.118, 6.158, 22.622], [6.692, 4.409, 24.441], [2.723, 3.384, 18.462], [2.186, 6.231, 18.798], [5.255, 4.409, 22.912], [6.69, 0.908, 24.443], [3.837, 2.655, 22.429], [3.883, 0.911, 24.392], [4.966, 4.37, 20.743], [9.088, 2.663, 22.432], [10.214, 7.925, 20.795], [6.37, 9.66, 22.624], [7.845, 8.239, 12.389], [2.531, 1.04, 20.236], [10.354, 6.99, 14.943], [1.512, 4.638, 15.859], [5.708, 8.169, 16.167], [10.198, 6.244, 18.856], [1.249, 5.405, 14.902], [5.576, 9.318, 16.114], [1.399, 1.576, 13.219], [7.437, 6.12, 18.717], [7.28, 4.805, 18.592], [0.438, 0.775, 11.05], [4.907, 9.566, 18.816], [8.562, 1.371, 16.499], [6.756, 4.211, 17.695], [1.934, 1.14, 17.17], [0.793, 4.558, 16.925], [2.27, 1.444, 13.96], [5.553, 4.092, 15.175], [7.64, 1.497, 17.202], [4.832, 6.482, 18.752]]}, "run_times": ["melt and quench of 2 cells with the learned potential PET-MAD, 64 runs (165 atoms): 2,186 to 5,695 s each on 4 vCPUs (AMD EPYC, Intel Xeon).", "r²SCAN relaxation, 126 runs (165 atoms): 220 to 1,682 s each on 16 vCPUs (AMD EPYC, Intel Xeon).", "HSE06 single point, 4 runs (165 atoms): 579 to 944 s each on 16 vCPUs (AMD EPYC, Intel Xeon)."]}